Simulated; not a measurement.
{"formula": "TiCoCuGa", "space_group": "F-43m", "property": "orbital make-up of the electronic states", "method": {"name": "r²SCAN, with Löwdin's projections of the states", "program": "our DFT code", "known_error": "In our tests on 61 crystals, our DFT code and VASP agreed within 0.05 eV on a centre and 1 point on a share nine times in ten, but another choice of orbitals often changes a share by 10 to 60% of itself, and typically moves a centre by 0.1 eV, or by 0.3 for an early metal's d and 0.7 for a metal's p."}, "notes": ["Our DFT code projects the states on free atoms' orbitals, made orthogonal by Löwdin's method, and our own script averages over energy, so counts and shares are approximate.", "A shell's centre is the mean energy of the middle 80% of its filled states, over all its element's atoms, and its marks are the means around their 10% and 90% points. Its count includes its share of the bonds, so a formally empty shell has one too.", "Energies are from the Fermi level, and states are counted down to −12 eV, or −17 for Ti 3d, Ga 4s and Ga 4p. A shell may have gaps between its marks, so its centre is a mean and needn't be a level. Weight in a distant band can pull a mark far out, and the centre too.", "Densities of states are of both spins, and are converged to about 5%, except beside narrow peaks and in dips. Those at the Fermi level are averaged over about 0.1 eV, so beside a steep edge they take in its tail.", "The rest of the states lies in shells that aren't named, such as most elements' outer s, or in no orbital, as between the atoms. Most metals' empty p shells aren't projected on, so their neighbours' counts and shares take in part of that weight.", "The remaining notes are on the crystal's structure and ground state.", "r²SCAN puts the magnetic metals Cr, Fe and Co too low in energy beside many of their compounds, so one that has been made can seem unstable, most of all where that element is among its competing phases.", "r²SCAN can give a metal moments that are too large, or that the real one lacks, and can choose the wrong order."], "caution": "The crystal's structure or ground state is in some doubt; see the notes after the results.", "structure": {"cell": {"a": 5.91}, "sites": [["Ti", "4a", 0, 0, 0], ["Co", "4c", 0.25, 0.25, 0.25], ["Cu", "4d", 0.75, 0.75, 0.75], ["Ga", "4b", 0.5, 0.5, 0.5]], "relaxed_in": "r²SCAN", "starting_structure": "a calculated one from the Open Quantum Materials Database"}, "values": {"filled_shells": {"Ti 3d": {"electrons_per_atom": 3.0, "centre_eV": -2.27, "lower_mark_eV": -5.3, "upper_mark_eV": -0.4}, "Co 3d": {"electrons_per_atom": 7.8, "centre_eV": -2.41, "lower_mark_eV": -4.1, "upper_mark_eV": -1.1}, "Cu 3d": {"electrons_per_atom": 9.6, "centre_eV": -3.92, "lower_mark_eV": -4.7, "upper_mark_eV": -2.6}, "Ga 4s": {"electrons_per_atom": 1.2, "centre_eV": -7.73, "lower_mark_eV": -9.4, "upper_mark_eV": -3.4}, "Ga 4p": {"electrons_per_atom": 2.9, "centre_eV": -3.67, "lower_mark_eV": -6.2, "upper_mark_eV": -1.1}}, "states_at_the_fermi_level_per_eV_per_atom": 0.39, "mean_states_per_eV_per_atom_in_ranges_from_the_fermi_level": {"−1.5 to 0 eV": 0.57, "−0.3 to 0 eV": 0.48, "0 to 0.3 eV": 0.59, "0 to 1.5 eV": 0.66}, "shares_at_the_fermi_level_percent": {"Ti 3d": 48, "Co 3d": 24, "Cu 3d": 11, "Ga 4p": 9, "Ga 4s": 1, "the rest": 8}, "states_at_the_fermi_level_per_eV_per_atom_of_its_element": {"Ti 3d": 0.74, "Co 3d": 0.38, "Cu 3d": 0.17, "Ga 4s": 0.01, "Ga 4p": 0.14}}, "ground_state": {"method": "r²SCAN", "program": "our DFT code", "energy_above_hull_meV_per_atom": 61, "magnetic_order": "antiferromagnetic"}, "notes_on_the_results": {"notes": ["Within 1.5 eV of the Fermi level the density of states, per eV and atom and averaged over about 0.1 eV, is highest (2.10) at the upper end of that range. Within 1.5 eV of the Fermi level it is lowest (0.16) at +0.55 eV.", "The remaining notes are on the crystal's structure and ground state.", "In its magnetic order, a distortion strains the crystal by up to 0.2% and shifts atoms by up to 0.02 Å, which is averaged out in the structure that is given."]}, "run_times": {"this_property": ["Our DFT code, r²SCAN single point with density of states (8 atoms, 10×10×10 k-mesh, 18×18×18 k-mesh for the density of states, spin-polarised): 65 s on 16 vCPUs (AMD EPYC)."]}}